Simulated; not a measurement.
{"fragment": "CoH(PF3)2", "formula": "CoP2HF6", "face": "Co(0001)", "about": "Part of a network of reactions for the thermal atomic layer deposition of Co on itself. The slab was cut from the crystal at rev-vdW-DF2's lattice (a = 2.478, c = 4.003 Å), and is 6.0 Å thick, with its lowest 50% of atoms held. It's a magnet in rev-vdW-DF2, with up to 1.7 μB on an atom, and the learned potentials that proposed its structures take no spin. In rev-vdW-DF2's tests of this slab with Cl, CO and an adatom, a finer k-mesh than the energies' moved an energy of adsorption by up to 0.02 eV (1.2%), a wider cell (where the site was the same) by 0.01 eV (0.7%), and more held layers by 0.02 eV (0.9%), where the percentages are of those energies' mean size. r²SCAN+rVV10 makes the clean slab a stronger magnet than rev-vdW-DF2 does (1.80 μB an atom against 1.67), and can stand apart on it: counted from CH₄ and H₂, it puts a C atom 0.67 eV higher, against at most 0.13 on the pure metals without spin.", "method": "Plane-wave PAW DFT. rev-vdW-DF2 made the structures and vibrations, from starts that learned potentials proposed, and r²SCAN+rVV10, optB88-vdW and RPBE are single points on those structures. optB88-vdW is close kin to rev-vdW-DF2, so their agreement shows little, and RPBE has no dispersion, so it binds large fragments too weakly. A star marks what is adsorbed. Each fragment is alone in its cell on a clean face, where a film that grows is crowded and rough. Energies are electronic, with no zero-point energy unless they say so. The slab is Co64, with its lowest 32 atoms held, in a cell of 0.85 nm² by 25 Å, with a dipole correction. Its k-mesh is 2×2 shifted for structures and 3×3 shifted for energies, which are extrapolated from a Gaussian smearing of 0.2 eV. Each energy had a search for lower electronic states. rev-vdW-DF2's also tested for a magnet, and the other methods have spin only where it found one. Free molecules and solids were relaxed in rev-vdW-DF2 too, in cells and meshes of their own, and each method has one cutoff for them and the slab. Atoms count as bonded within 1.22 times the sum of their covalent radii plus 0.1 Å, and hollows of different stacking aren't told apart. Wavenumbers are with the slab held still, so by the reduced mass the stretch of a bond to one of its atoms is too low, by up to about half where that atom is much the lighter.", "search": "The learned potential PET-MAD relaxed 112 starts, which were made by docking it at random sites. It then tried 96 changes to the lowest. Another learned potential relaxed 144 more starts. DFT relaxed 5 of the proposed structures.", "known_errors": ["Against 9 binding energies of H, O and small molecules on Ru, Rh and Ir, derived from measurements, the mean absolute error was 0.33 eV (29% of the mean size) in rev-vdW-DF2, 0.49 (43%) in r²SCAN+rVV10, 0.33 (29%) in optB88-vdW and 0.29 (25%) in RPBE. In rev-vdW-DF2, all of them were too strong. RPBE's error is mostly that of NH₃ and two alkanes, which it binds too weakly or not at all. In rev-vdW-DF2, 7 differences between them of over 0.2 eV (0.61 on average) were 25% off, and 100% had the right sign. So rev-vdW-DF2 missed our pass mark (0.2 eV and 25%, with differences under 50% off and 85% right in sign). Trends between faces are barely tested. No measured case had a halogen, a precursor or a large ligand, or was on Mo or a compound.", "In all 26 whole reactions that were checked against tabulated enthalpies (of metal halides, carbonyls and RuO₄), all four methods put the way from the gaseous precursor to the film too far uphill, by a mean 1.6 to 1.9 eV a molecule (47% to 57% of the mean size). Their spread doesn't show this error, and how it's shared among the steps is unknown.", "A random 75 early fragments were searched again, about three times as hard and from another seed. In rev-vdW-DF2 that found a state over 0.1 eV lower (3% of a mean formation energy) in 6 of them, by at most 0.8 eV. The larger ones among them had had about 50 to 65 starts on PET-MAD, where later ones have 112."], "first_starts_that_became_something_else_on_PET-MAD": {"CoH(PF2)(PF3)* + F*": 18, "Co(PF2)(PF3)* + F* + H*": 16, "Co(PF3)2* + H*": 13, "CoH(PF2)F(PF3)*": 5, "others": 12}, "formation_energy_eV": {"reaction": "Co(solid) + 6 HF(g) + 2 PH3(g) → CoH(PF3)2* + 5.5 H2(g)", "rev-vdW-DF2": -4.74, "r²SCAN+rVV10": -5.2, "optB88-vdW": -5.07, "RPBE": -2.73, "range": "2.47 eV, 56% of their mean size (0.46 eV without RPBE)", "signs": "agree"}, "in_rev-vdW-DF2": {"bonded": "Co to 3 Co; H to 2 Co", "bonds_to_the_slab_Å": {"Co1–Co(s)": [2.29, 2.31, 2.55], "H10–Co(s)": [1.79, 1.82]}, "own_bonds_Å": {"Co1–P3": 2.07, "F2–P3": 1.58, "P3–F4": 1.6, "P3–F5": 1.58, "Co1–P7": 2.08, "F6–P7": 1.58, "P7–F8": 1.58, "P7–F9": 1.59, "Co1–H10": 1.76}, "bader_charge_e": -0.46, "bader_charges_e": {"Co1": 0.03, "F2": -0.79, "P3": 2.3, "F4": -0.82, "F5": -0.8, "F6": -0.79, "P7": 2.31, "F8": -0.8, "F9": -0.81}, "work_function_eV": {"clean": 5.21, "with_it": 5.59}, "d_band_centre_of_the_bonded_atoms_when_clean_eV": -1.39, "moment_of_the_cell_μB": {"clean": 106.89, "with_it": 106.89}, "largest_move_of_a_slab_atom_Å": 0.1, "wavenumbers_cm-1": "21 27 28 32 38 63 68 95 127 165 175 196 218 308 318 335 342 347 371 484 493 641 757 775 789 806 814 847 893 991", "poses_and_their_eV_above_it_on_the_structures_mesh": [["Co to 3 Co; H to 2 Co", 0.0], ["Co to 3 Co; P to 1 Co; H to 2 Co", 0.14], ["Co to 3 Co; P to 2 Co; H to 2 Co", 0.38]], "structure_Å": "Co1 0.00 0.00 1.84; F2 0.36 -1.53 4.57; P3 -0.19 -1.64 3.08; F4 0.47 -3.07 2.77; F5 -1.64 -2.17 3.44; F6 -0.20 1.48 4.61; P7 -0.74 1.47 3.12; F8 -2.28 1.47 3.45; F9 -0.58 3.04 2.87; H10 1.53 0.51 1.14; Co(s) -0.93 -0.99 0.00; Co(s) 1.60 -0.93 0.08; Co(s) 0.38 1.32 -0.01"}, "doubts": ["Some of these results are doubtful; see the notes after them."], "notes_on_the_results": {"doubts": ["In DFT 1 of its 5 starts didn't stay whole, and the lowest of those became CoH(PF3)* + PF3*, so this minimum may be a high and short-lived one, whose energy is no guide to how strongly the face binds it."]}, "run_times": ["a search for a fragment's poses with the learned potential PET-MAD (74 atoms): 959 s on 16 vCPUs (AMD EPYC).", "relaxations with a learned potential, and not DFT (74 atoms): 19 s on one shared H100.", "rev-vdW-DF2 relaxation of a slab, 6 runs (64 to 74 atoms): 82 to 786 s each on 16 vCPUs (AMD EPYC, Intel Xeon).", "rev-vdW-DF2 single point on a slab, with a search for lower electronic states, 3 runs (64 to 74 atoms): 125 to 431 s each on 16 vCPUs (AMD EPYC, Intel Xeon).", "r²SCAN+rVV10 single point on a slab, with a search for lower electronic states, 2 runs (64 to 74 atoms): 301 to 486 s each on 16 vCPUs (AMD EPYC, Intel Xeon).", "optB88-vdW single point on a slab, with a search for lower electronic states, 2 runs (64 to 74 atoms): 136 to 295 s each on 16 vCPUs (AMD EPYC).", "RPBE single point on a slab, with a search for lower electronic states, 2 runs (64 to 74 atoms): 103 to 321 s each on 16 vCPUs (AMD EPYC, Intel Xeon).", "rev-vdW-DF2 force constants of an adsorbate by finite differences in the DFT code, 2 runs (74 atoms): 1,015 to 1,365 s each on 16 vCPUs (AMD EPYC, Intel Xeon)."]}